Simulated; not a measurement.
{"formula": "C3H12N12O2", "space_group": "P-1", "property": "Bader charges", "method": {"name": "r²SCAN+rVV10, with Bader's analysis of the density", "program": "our DFT code", "known_error": "In our tests on over 100 crystals, our DFT code's and VASP's mean charges of an element differed by 0.01 e in the median, and by about 0.3 e at most, in perchlorates, where our DFT code's match a calculation with all the electrons."}, "notes": ["Sites are numbered by element in the order of the structure's list, and are given only where an element's atoms differ by 0.05 e or more.", "A Bader charge is not an oxidation state: in a salt it's usually smaller, and in an alloy it also counts how the atoms share the space.", "Our own script averages the atoms' charges, and gives any maximum of the density on a bond between two like atoms of a non-metal or metalloid to those atoms.", "The remaining notes are on the crystal's structure and ground state.", "In a crystal of molecules, the gap in r²SCAN+rVV10 was typically 35 to 45% narrower than by G₀W₀ in our tests."], "values": {"mean_charges_e": {"C": 1.2, "H": 0.36, "O": -0.6, "N": -0.56}, "charges_of_unlike_sites_e": {"C1": 1.79, "C2": 0.31, "C3": 1.5, "H1": 0.44, "H2": 0.5, "H3": 0.08, "H4": 0.44, "H5": 0.51, "H6": 0.41, "H7": 0.11, "H8": 0.48, "H9": 0.4, "H10": 0.1, "H11": 0.43, "H12": 0.45, "O1": -0.57, "O2": -0.63, "N1": -0.76, "N2": -0.94, "N3": -0.09, "N4": -0.92, "N5": -0.94, "N6": -0.63, "N7": -0.7, "N8": -0.35, "N9": -0.63, "N10": -0.65, "N11": -0.76, "N12": 0.6}, "mean_basin_volumes_Å3": {"C": 6.2, "H": 3.8, "O": 14.8, "N": 12.8}}, "structure": {"cell": {"a": 6.644, "b": 7.54, "c": 10.806, "alpha": 97.2, "beta": 104.71, "gamma": 104.07}, "sites": [["C", "2i", 0.0769, 0.2899, 0.4981], ["C", "2i", 0.2403, 0.1983, 0.9909], ["C", "2i", 0.2783, 0.6709, 0.0456], ["H", "2i", 0.0062, 0.2605, 0.2225], ["H", "2i", 0.1009, 0.3838, 0.6853], ["H", "2i", 0.102, 0.1342, 1.0229], ["H", "2i", 0.1709, 0.1237, 0.2487], ["H", "2i", 0.1876, 0.9217, 0.6125], ["H", "2i", 0.266, 0.9474, 0.4066], ["H", "2i", 0.2211, 0.1278, 0.8926], ["H", "2i", 0.3226, 0.3901, 0.4238], ["H", "2i", 0.3716, 0.7941, 0.473], ["H", "2i", 0.3893, 0.1944, 0.0596], ["H", "2i", 0.3921, 0.6525, 0.6796], ["H", "2i", 0.4716, 0.4697, 0.7158], ["O", "2i", 0.4229, 0.1678, 0.7249], ["O", "2i", 0.4508, 0.0727, 0.2778], ["N", "2i", 0.0649, 0.1787, 0.2828], ["N", "2i", 0.119, 0.8291, 0.5258], ["N", "2i", 0.158, 0.4444, 0.881], ["N", "2i", 0.1647, 0.4127, 0.6111], ["N", "2i", 0.1818, 0.2871, 0.4079], ["N", "2i", 0.1765, 0.622, 0.9148], ["N", "2i", 0.2291, 0.8206, 0.4318], ["N", "2i", 0.246, 0.3905, 0.9873], ["N", "2i", 0.3024, 0.8481, 0.1062], ["N", "2i", 0.3239, 0.5248, 0.0935], ["N", "2i", 0.3835, 0.5189, 0.6428], ["N", "2i", 0.4455, 0.9132, 0.2206]], "relaxed_in": "r²SCAN+rVV10", "starting_structure": "a measured one from the Crystallography Open Database"}, "ground_state": {"method": "r²SCAN+rVV10", "program": "our DFT code", "energy_above_hull_meV_per_atom": 370, "magnetic_order": "none"}, "notes_on_the_results": {"notes": ["The remaining notes are on the crystal's structure and ground state.", "Its volume ends 5% smaller than in the measured structure from which it began. The calculation leaves out thermal and zero-point expansion."]}, "run_times": {"this_property": ["Our DFT code, r²SCAN+rVV10 single point with Bader charges (58 atoms, 90 k-points): 42 s on 16 vCPUs (Intel Xeon)."]}}